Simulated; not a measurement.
{"formula": "NaCoZr2F11", "space_group": "C2/m", "property": "dielectric response", "method": {"name": "r²SCAN+U (U = 2.3 eV on Co) finite displacements for the vibrations and the Born charges, by forces and Berry phases, and HSE06 perturbation theory for the electronic permittivity, at 0 K, in its magnetic order and averaged over that order's domains", "program": "dft", "known_error": "In our tests of this method on magnetic insulators in which HSE06 gave a value, most of them with a U, the electronic permittivity was typically 5% from the measured one (12 crystals, whose mean errors reached 10%), and the static one typically 7% (15, many measured at room temperature, whose mean errors reached 21%)."}, "notes": ["Perturbation theory here doesn't take r²SCAN with spin, so the electronic permittivity is HSE06's, on the same structure.", "The indices and the reflectance, at normal incidence, hold well below the gap and above the vibrations, and the polarisability is by Clausius and Mossotti's relation. A single permittivity is a mean over directions, and the single index and the reflectance follow from the mean electronic permittivity. The principal indices are listed lowest first, and the birefringence is their spread.", "Tensors have x along a and y in the plane of a and b, and a Born tensor is that of the atom at its site's listed position, with a row for each direction of the field. An element's sites are numbered in the structure's order.", "The listed frequencies are harmonic, at Γ and transverse, with each degenerate set given once, and a negative one is imaginary. Stability away from Γ wasn't calculated.", "The remaining notes are on the crystal's structure and ground state.", "In our tests on five chlorides and bromides, the gap in r²SCAN with a U was up to 1.5 eV too narrow. We have tested no fluoride, whose gap may be several eV too narrow.", "r²SCAN+U can choose the wrong magnetic order, or give one to a crystal that really has none."], "caution": "Some of these results are doubtful; see the notes after them.", "structure": {"cell": {"a": 9.134, "b": 6.704, "c": 7.792, "beta": 116.32}, "sites": [["Na", "2a", 0, 0, 0], ["Co", "2c", 0, 0, 0.5], ["Zr", "4i", 0.4943, 0, 0.7646], ["F", "2d", 0, 0.5, 0.5], ["F", "4g", 0, 0.328, 0], ["F", "4i", 0.2467, 0, 0.6502], ["F", "4i", 0.2672, 0, 0.1078], ["F", "8j", 0.0167, 0.2039, 0.3109]], "relaxed_in": "r²SCAN+U (U = 2.3 eV on Co)", "starting_structure": "a measured one from the Crystallography Open Database"}, "values": {"static_permittivity": null, "electronic_permittivity": 2.15, "ionic_permittivity": null, "refractive_index": 1.47, "principal_refractive_indices": [1.461, 1.467, 1.474], "birefringence": 0.012, "reflectance_below_the_gap": 0.036, "electronic_polarisability_Å3_per_formula_unit": 14.2, "static_permittivity_tensor": null, "electronic_permittivity_tensor": [[2.14, 0, -0.01], [0, 2.15, 0], [-0.01, 0, 2.17]], "born_charges_e": [{"site": "Na", "mean": 1.17, "tensor": [[1.2, 0, 0.04], [0, 1.24, 0], [0.07, 0, 1.07]]}, {"site": "Co", "mean": 2.46, "tensor": [[2.5, 0, 0.2], [0, 2.59, 0], [0.11, 0, 2.29]]}, {"site": "Zr", "mean": 4.64, "tensor": [[4.6, 0, -0.23], [0, 4.39, 0], [-0.19, 0, 4.95]]}, {"site": "F1", "mean": -1.27, "tensor": [[-0.99, 0, 0.92], [0, -0.61, 0], [0.91, 0, -2.22]]}, {"site": "F2", "mean": -1.16, "tensor": [[-0.81, 0, 0.52], [0, -0.92, 0], [0.53, 0, -1.75]]}, {"site": "F3", "mean": -1.22, "tensor": [[-2.05, 0, -0.7], [0, -0.66, 0], [-0.69, 0, -0.96]]}, {"site": "F4", "mean": -1.09, "tensor": [[-1.68, 0, -0.5], [0, -0.64, 0], [-0.52, 0, -0.95]]}, {"site": "F5", "mean": -1.17, "tensor": [[-0.71, -0.23, 0.16], [-0.25, -1.89, 0.54], [0.16, 0.46, -0.93]]}], "infrared_active_frequencies_cm-1": [-60, 41, 92, 113, 116, 138, 145, 197, 203, 206, 216, 220, 240, 287, 300, 303, 353, 401, 406, 439, 467, 500, 551, 629], "permittivity_that_each_adds": null, "other_optical_frequencies_cm-1": [17, 79, 82, 134, 139, 175, 182, 217, 228, 248, 269, 333, 379, 434, 445, 520, 583, 608], "highest_polar_longitudinal_frequency_cm-1": 679}, "ground_state": {"method": "r²SCAN+U", "program": "dft", "energy_above_hull_meV_per_atom": 6, "magnetic_order": "antiferromagnetic", "kind_of_order_is_decided_in_this_method": false}, "notes_on_the_results": {"notes": ["The static permittivity is too unsure to count as a result. A vibration at Γ is imaginary, at 60i cm⁻¹, so in r²SCAN+U the crystal would distort, unless zero-point motion or heat holds it. The ions' response holds only at a minimum. Moving the atoms along the vibration at 60i cm⁻¹ would lower the space group to Cm. From the electrons and the real vibrations alone, the static permittivity would be 7.62 along b, and from 4.96 to 12.2 in the plane of a and c, with a mean of 8.26. That leaves out a polar vibration that came out imaginary or at zero, so a real crystal's value may be far higher for a field along that vibration's dipole.", "The lowest optical vibration's kinetic energy is 88% Na, and the highest one's 96% F.", "The structure's symmetry forbids piezoelectricity.", "For comparison, the crystal was relaxed again and calculated wholly in PBEsol, with a U of 3.32 eV on Co. Its volume there is the same. Its gap on the k-mesh is then 3.47 eV. That gives a mean electronic permittivity of 2.36 and no firm static one, with the lowest vibration at 52i cm⁻¹. That relaxation, and any run in PBEsol with phonons or Berry phases, count in this record's times, but not in its values.", "The remaining notes are on the crystal's structure and ground state.", "The magnetic order is undecided, since the lowest states are too close to rank with confidence.", "The gap depends on the order: in r²SCAN+U and on the same k-points, another state, with a net moment of 3.0 μB per formula unit, has a gap that is 0.06 eV narrower."]}, "run_times": {"this_property": ["r²SCAN+U finite-difference Γ-point phonons with their ground state (30 atoms, 24 k-points, spin-polarised): 3.3 h on 16 vCPUs (AMD EPYC).", "r²SCAN+U single point with Berry-phase polarisation, 46 runs (30 atoms, 36 k-points, spin-polarised): 20 s to 2.0 min each on 16 vCPUs, summing to 40 min.", "HSE06 single point (30 atoms, 6 k-points, spin-polarised): 18 min on 16 vCPUs (AMD EPYC).", "HSE06 DFPT permittivity and Born charges with their ground state (30 atoms, 6 k-points, further k-points of its own for the field's response, spin-polarised): 4.0 min on 32 vCPUs (AMD EPYC).", "PBEsol+U single point, 3 runs (30 atoms, spin-polarised): from 10 s (24 k-points) to 37 s (96 k-points) on 16 vCPUs (AMD EPYC), summing to 61 s.", "PBEsol+U search for the lowest filling of the orbitals (30 atoms, 6 k-points, spin-polarised, light settings): 2.1 min on 4 vCPUs (AMD EPYC).", "PBEsol+U relaxation (30 atoms, 24 k-points, spin-polarised, 5 steps): 17 s on 16 vCPUs (AMD EPYC).", "PBEsol+U single point with band energies, 2 runs (30 atoms, 96 k-points, spin-polarised): 54 s (bands at 115 k-points) and 1.9 min (bands at 78 k-points) on 16 vCPUs.", "PBEsol+U DFPT Γ-point phonons, permittivity and Born charges with their ground state (30 atoms, 24 k-points, spin-polarised): 69 min on 16 vCPUs (AMD EPYC).", "Together these used 91 vCPU-hours."]}}